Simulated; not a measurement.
{"formula": "Mg2Al2Se5", "space_group": "P-3m1", "property": "point defect", "of": {"defect": "Al on Se's site", "site": ["Se", "2d", "1/3", "2/3", 0.3956]}, "method": {"name": "r²SCAN+rVV10 supercell at one k-point, searched from several starting structures in PBEsol, corrected for its size, and set against HSE06's band edges", "program": "VASP 6.6.1, with our DFT code for the band edges and the permittivity, and pydefect 0.10.1 for the correction"}, "notes": ["Charges from +3 to −3 were calculated, in a supercell of 63 atoms whose images lie 10.2 Å apart. There, at one mean-value k-point, away from Γ, VASP relaxed 24 defect structures with PBEsol, and then, with r²SCAN+rVV10, the best at each charge that the defect held. A relaxation stops, often at its first step in the second functional, once it is predicted to gain under 4 meV more in the first or 8 meV in the second, and that gain is counted. One that runs out of steps may have up to 50 meV left. The size correction (after Kumagai and Oba) uses a static permittivity of 7.3 to 10.5 by axis. Of three sites it is on the one that is lowest at a charge of −3, by 1.73 and 3.44 eV in PBEsol. Its other charges were started only there, and on another site its levels may differ.", "The remaining notes are on the crystal's structure and ground state.", "The gap in r²SCAN+rVV10 is typically 20 to 30% too narrow, by our tests."], "caution": "Some of these results are doubtful; see the notes after them.", "values": {"host_band_gap_eV": 2.13, "stable_charges": null, "transition_levels": [{"charges": "-2/-3", "above_valence_band_eV": null, "below_conduction_band_eV": null}], "formation_energy_with_fermi_level_at_valence_band_top_eV": {"-2": null, "-3": 7.77}, "formation_energy_with_fermi_level_in_mid_gap_eV": null, "growth_for_these_energies": {"favours_the_defect": "most", "chemical_potentials_from_elements_at_0_K_eV": {"Al": 0.0, "Se": -1.71}, "in_equilibrium_with": ["the phases into which the crystal would decompose, in its place", "elemental Al", "solid MgSe from the Materials Project", "solid MgAl₂Se₄ (structure by analogy)"]}, "opposite_growth": {"chemical_potentials_from_elements_at_0_K_eV": {"Al": -2.46, "Se": -0.07}, "in_equilibrium_with": ["the phases into which the crystal would decompose, in its place", "solid MgSe from the Materials Project", "solid MgAl₂Se₄ (structure by analogy)", "solid MgSe₂ from the Materials Project"], "adds_to_formation_energy_eV": 4.1}}, "structure": {"cell": {"a": 3.873, "c": 16.034}, "sites": [["Mg", "2d", "1/3", "2/3", 0.099], ["Al", "2d", "1/3", "2/3", 0.67], ["Se", "1a", 0, 0, 0], ["Se", "2d", "1/3", "2/3", 0.3956], ["Se", "2d", "1/3", "2/3", 0.8126]], "relaxed_in": "r²SCAN+rVV10", "starting_structure": "a calculated one from the Materials Project"}, "ground_state": {"method": "r²SCAN+rVV10", "program": "our DFT code", "energy_above_hull_meV_per_atom": 17, "magnetic_order": "none"}, "notes_on_the_results": {"notes": ["Aligned by the mean electrostatic potential, HSE06's valence-band top lies 0.30 eV below r²SCAN+rVV10's, and its conduction-band bottom 0.02 eV above r²SCAN+rVV10's, whose gap is 1.81 eV with the supercell's settings. Unless it is said below, a deep level stays put while those edges move, so its depth changes by that edge's shift.", "The level (−2/−3) isn't settled: at a charge of −2, the search for a trapped hole found only one that has at most a quarter of its orbital on any one atom, and whose depth this method can't give. Such a carrier can still be a small polaron that one atom shares with its neighbours. By r²SCAN or r²SCAN+rVV10, with the self-interaction taken out, most that we examined had over two thirds of their orbital on seven atoms. Whatever that state's energy, the charges −1 and −3 cross 1.99 eV above the valence-band top and 0.14 eV below the conduction-band bottom.", "At a charge of −3, it has 4 Al at 2.53 to 2.84 Å, where Se had 3 Al at 2.47 Å, and lies 0.7 Å off the site, and one Al atom has moved 0.9 Å towards the defect's site. At a charge of −1, it has 3 Al at 2.46 Å, where Se had 3 Al at 2.47 Å. At a charge of +1, it has 2 Al at 2.43 to 2.49 Å and 2 Se at 2.47 to 2.69 Å, where Se had 3 Al at 2.47 Å (of which 1 Al is now 3.31 Å away), and lies 1.6 Å off the site, and one Al atom has moved 1.7 Å away from the defect's site. At a charge of +3, it has 3 Se at 2.40 to 2.57 Å and 1 Al at 2.43 Å, where Se had 3 Al at 2.47 Å (of which 2 Al are now 3.64 Å away), and lies 2.1 Å off the site, and 2 Al atoms have moved 1.5 Å away from the defect's site.", "These energies put the crystal 17 meV per atom above its competing phases of other formulas, which is within the functional's error, so it is taken as level with them, which narrows the chemical potentials' range or fixes them.", "The following capture's numbers are only for information, and aren't settled, since the energy of one of its two charges isn't. At a charge of +3 the defect can capture an electron from the conduction-band bottom, which frees 1.10 eV. The atoms then move, by 14.9 amu^½ Å in mass-weighted distance, and give 1.00 eV to phonons, so the emission peaks at 0.09 eV. By the forces that set off that motion, the phonons' mean energy is 11 meV, and so the Huang–Rhys factor is 87. That makes the band 0.25 eV wide at half its height in the cold, and 0.54 eV at 300 K. The two states' parabolas cross 0.00 eV up, which is the classical barrier to capture without light. Any error in HSE06's gap passes into these energies. This capture is at the level (+3/+2), 1.04 eV above the valence-band top and 1.10 eV below the conduction-band bottom. That isn't among the levels above, since the state at a charge of +2 misses being stable by 0.04 eV where it comes nearest. In that state, with one unpaired electron and 72% of the atoms' spin on two Al and two Se, it has 3 Se at 2.41 to 2.70 Å and 2 Al at 2.54 to 2.57 Å, where Se had 3 Al at 2.47 Å (of which 1 Al is now 3.85 Å away), and lies 2.0 Å off the site, and one Al atom has moved 1.9 Å away from the defect's site.", "These further numbers aren't settled. A state at a charge of −2 isn't counted, since a carrier might trap itself more deeply. If it is counted, then by r²SCAN+rVV10's own states, at +3, +2, +1, 0, −1, −2 and −3, the metastable (−2/−3) lies 0.19 eV below the conduction-band bottom. At a charge of −2 the search for a trapped hole found one that is bound by 1.60 eV, but only 16% of it lies on its leading atom.", "A separate search, for the crystal's doping limits, found this defect lower, with a formation energy at the valence-band top of −0.76 eV at a charge of +5, −0.77 eV at +4, −1.68 eV at +3, −0.27 eV at +2 and 0.91 eV at +1, though perhaps on another site. So a stable charge or a level may be missing or wrong here. Whether a charge more positive than −2 is stable isn't known, since that turns on an energy that this method can't give.", "These numbers aren't settled, and are only for information. The charges that came out stable are +3, +1, −1 and −3. With the Fermi level at the valence-band top, the formation energy came out at −0.40 eV at a charge of +3, 0.64 eV at +2, 1.61 eV at +1, 3.09 eV at 0, 3.79 eV at −1 and 7.52 eV or less at −2. A bound isn't a run's energy, but that of the next charge with a weakly bound carrier added. Counted from the valence-band top, the runs put the level (+3/+1) at 1.00 eV, the level (+1/−1) at 1.09 eV and the level (−1/−3) at 1.99 eV. In mid-gap the formation energy came out at 2.68 eV.", "No charge more positive than +3 was calculated, though it may reach one, so a level may be missing, and the formation energy too high. At a charge of +3 it has moved so far that it is really an interstitial beside a vacancy. Only the nearest neighbours are listed, so longer bonds may be left out."], "on_the_method": {"known_error": "This sort of defect wasn't checked systematically, but donors' levels deeper than 0.1 eV were 0.4 eV from measured ones on average, and anion vacancies' 0.6 eV; formation energies were 0.5 eV off for Schottky and Frenkel pairs, nearly all in halides, and a like calculation of neutral oxygen vacancies was 0.8 eV off."}}, "run_times": {"this_property": ["Our DFT code, r²SCAN single point, 2 runs (9 atoms): 9 s (72 k-points) and 9 s (225 k-points) on 4 vCPUs (AMD EPYC).", "Our DFT code, r²SCAN single point with band energies, 2 runs (9 atoms, 72 k-points): 9 s (bands at 3 k-points) and 12 s (bands at 55 k-points) on 4 vCPUs (AMD EPYC).", "Our DFT code, HSE06 single point with band energies (9 atoms, 72 k-points, bands at 1 k-point): 37 s on 16 vCPUs (AMD EPYC).", "Our DFT code, r²SCAN single point with band energies (9 atoms, 144 k-points, bands at 4 k-points): 7 s on 4 vCPUs (AMD EPYC).", "Our DFT code, r²SCAN DFPT Γ-point phonons, permittivity and Born charges with their ground state (9 atoms, 98 k-points, 300-point k-mesh for the density and further k-points of its own for the field's response): 44 s on 16 vCPUs (AMD EPYC).", "pydefect, finite-size charge corrections, 34 runs: 2 to 5 s each on 4 vCPUs, summing to 1.8 min.", "Its runs, timed or not, include those on the perfect crystal, and any on an element, but not those behind its hull of competing phases."]}}